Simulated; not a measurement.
{"formula": "In3AlAs4", "space_group": "P-43m", "property": "a dopant's or impurity's charge states, levels and formation energy", "of": {"defect": "Hf on In's site"}, "series": ["Guests on In's site in In3AlAs4 (P-43m)", "Hf on In's site in different crystals"], "results": {"r²SCAN+rVV10": {"method": {"name": "r²SCAN+rVV10 supercell at one k-point, searched from several starting structures in PBEsol, corrected for its size, and set against HSE06's band edges, with the energies of the states that are stable or nearly so from a larger supercell of 96 atoms at four k-points", "program": "VASP 6.6.1 for the supercells and the alignment of the band edges, and our DFT code for the host's permittivities, gap in HSE06 and competing phases, with our own scripts for the search, the relaxations and the size correction", "known_error": "As it's run here, against 33 measured levels of 4d and 5d metals on a site (21 in Si or Ge), this method was 0.18 eV off on average, or 14% of the gap (35% at worst), and mostly too high, where guessing mid-gap is 26% off. Any that it didn't find in the gap (5) count as at its edge. That passed our mark. As it's run here, 16 levels of single donors were 0.12 eV from measured ones on average, or 39% of their mean depth. It gave no value for 4 more, which may be the harder ones. The tests of the method as it's run here weren't blind: the calculation, and our rules for which values count, were refined after results on those cases had been seen, though nothing was fitted to them. With earlier builds and no larger supercell, a blind test missed our pass mark on 20 donors, whose depths were 0.15 eV from measured ones on average (75% of the mean depth). Formation energies were checked only for 8 interstitial 3d metals in Si, and were 0.43 eV (16%) from measured ones on average, and mostly too low.", "formation_energies": "They are VASP's, all raised by 0.01 eV, which is our DFT code's difference from it on single points at a charge of +1, each with its own elements. That is because VASP's PAW files here are lighter."}, "values": {"host_band_gap_in_HSE06_eV": 1.04, "stable_charges": [1, 0], "transition_levels": [{"charges": "+1/0", "rests_on": "a hydrogen-like model with r²SCAN's band mass", "above_valence_band_eV": 1.03, "below_conduction_band_eV": 0.0, "kind": "shallow donor"}], "formation_energy_with_fermi_level_at_valence_band_top_eV": {"+1": 0.87, "0": 1.9}, "formation_energy_with_fermi_level_in_mid_gap_eV": 1.39, "growth_for_these_energies": {"favours_the_defect": "most", "chemical_potentials_from_elements_at_0_K_eV": {"Hf": -1.63, "In": 0.0}, "in_equilibrium_with": ["the phases into which the crystal would decompose, in its place", "solid InAs from the Materials Project", "solid HfAs from the Materials Project"]}}, "bader_charges": {"method": "Bader's partition of r²SCAN+rVV10's density in our DFT code, on VASP's structures and spins, in units of e. They are usually much smaller than formal charges.", "by_the_cell's_charge": {"+1": {"guest": 1.86, "atom_that_it_replaces": 0.84, "nearest_neighbours": [{"element": "As", "count": 4, "mean_charge": -1.33, "in_the_perfect_crystal": -1.15}]}}}, "second_code": {"method": "Our DFT code repeated the stable states in r²SCAN+rVV10 as single points on VASP's structures and spins, with its own PAW files and its own energies of the elements. It then searched each for a lower electronic state, with the spin free and the atoms held. The structures, the band edges, any change in a larger supercell and any hydrogen-like estimate are taken from the first calculation, so those aren't checked.", "formation_energy_from_the_elements_in_mid_gap": {"VASP_eV": -0.25, "dft_eV": -0.24, "difference_as_percent": 3.7}, "search_by_charge": {"+1": "It found no state more than 0.05 eV lower."}}}, "HSE06": {"method": {"name": "HSE06 supercell at one k-point, with the atoms relaxed from where r²SCAN+rVV10 left them after a search in PBEsol, and corrected for its size, with r²SCAN+rVV10's changes of energy in a larger supercell of 96 atoms at four k-points", "program": "Our DFT code, after the semilocal runs in VASP 6.6.1, with our own scripts for the search, the relaxations and the size correction", "known_error": "As it's run here, against 33 measured levels of 4d and 5d metals on a site (21 in Si or Ge), this method was 0.12 eV off on average, or 10% of the gap (32% at worst), and mostly too high, where guessing mid-gap is 26% off. Any that it didn't find in the gap (6) count as at its edge. That passed our mark. As it's run here, 19 levels of single donors were 0.10 eV from measured ones on average, or 32% of their mean depth. It gave no value for 1 more, which may be the harder ones. The tests of the method as it's run here weren't blind: the calculation, and our rules for which values count, were refined after results on those cases had been seen, though nothing was fitted to them. With an earlier build of VASP, no larger supercell and the atoms held, a blind test missed our pass mark on 20 donors, whose depths were 0.13 eV from measured ones on average (59% of the mean depth)."}, "values": {"host_band_gap_eV": 1.04, "stable_charges": [1, 0], "transition_levels": [{"charges": "+1/0", "rests_on": "a hydrogen-like model with r²SCAN's band mass", "above_valence_band_eV": 1.04, "below_conduction_band_eV": 0.0, "kind": "shallow donor"}]}}, "DD-RSH-CAM": {"method": {"name": "DD-RSH-CAM supercell at one k-point, with the atoms relaxed from where r²SCAN+rVV10 left them after a search in PBEsol, and corrected for its size, with r²SCAN+rVV10's changes of energy in a larger supercell of 96 atoms at four k-points", "program": "Our DFT code, after the semilocal runs in VASP 6.6.1, with our own scripts for the search, the relaxations and the size correction", "known_error": "As it's run here, against 31 measured levels of 4d and 5d metals on a site (21 in Si or Ge), this method was 0.17 eV off on average, or 13% of the gap (32% at worst), and mostly too high, where guessing mid-gap is 25% off. Any that it didn't find in the gap (6) count as at its edge. That passed our mark. It gave no value for 2 more. As it's run here, 20 levels of single donors were 0.15 eV from measured ones on average, or 50% of their mean depth, and mostly too deep. The tests of the method as it's run here weren't blind: the calculation, and our rules for which values count, were refined after results on those cases had been seen, though nothing was fitted to them. With an earlier build of VASP, no larger supercell and the atoms held, a blind test missed our pass mark on 17 donors, whose depths were 0.19 eV from measured ones on average (79% of the mean depth)."}, "values": {"host_band_gap_eV": 1.15, "stable_charges": [1, 0], "transition_levels": [{"charges": "+1/0", "rests_on": "a hydrogen-like model with r²SCAN's band mass", "above_valence_band_eV": 1.15, "below_conduction_band_eV": 0.0, "kind": "shallow donor"}]}}}, "agreement": "The functionals r²SCAN+rVV10, HSE06 and DD-RSH-CAM agree that this defect can turn positive (a donor level), and that it is stable at a charge of +1 and 0. A level counts here however deep it is, and needn't dope the crystal. The one level that can be compared is (+1/0): r²SCAN+rVV10, HSE06 and DD-RSH-CAM make it shallow by the same hydrogen-like model, and differ by 1% of the gap. These results aren't independent: the hybrids start from r²SCAN+rVV10's structures and spins, or from each other's, and try no other charge, and r²SCAN+rVV10 takes HSE06's band edges.", "formation_energy_from_the_elements_in_mid_gap": {"about": "The guest comes from its element at 0 K, and any atom that it replaces returns to its own, so no compound limits their chemical potentials. The Fermi level is in the middle of HSE06's gap, and each method has its own lowest charge there. The elements have r²SCAN's structures and magnetic orders in each method, but for weak moments and moves worth under 0.05 eV, and any change that r²SCAN found in a larger supercell is added in each. Unless it's noted otherwise, the r²SCAN and rev-vdW-DF2 values are VASP's, shifted by our DFT code's difference from it on single points in r²SCAN. The HSE06 value comes from the same code and supercells as its levels, with no dispersion forces. The rev-vdW-DF2 value comes from single points in VASP on r²SCAN's structures and spins, at each charge within 0.5 eV of the lowest in r²SCAN. HSE06's and rev-vdW-DF2's formation energies haven't been checked against measurements. HSE06's value rests on elemental Hf, and a hybrid is poorly suited to a metal with partly filled d bands.", "r²SCAN+rVV10": {"program": "VASP, shifted towards our DFT code", "charge": 1, "energy_eV": -0.24}, "HSE06": {"program": "our DFT code", "charge": 1, "energy_eV": -0.26, "by_charge_with_fermi_level_at_valence_band_top_eV": {"+1": -0.78}}, "rev-vdW-DF2": {"program": "VASP, shifted towards our DFT code", "charge": 1, "energy_eV": -0.2}, "agreement": {"on_the_sign": "they agree", "spread_eV": 0.06, "spread_as_percent_of_the_mean_size": 26}}, "explaining_quantities": {"about": "These are for the first supercell, and the charges that came out stable, except those whose energy is only an estimate. Each functional relaxes from the last one's structure, and stops once it's predicted to gain under 8 meV more (16 in r²SCAN, after its first step), so distances may be a few hundredths of an Å off its own minimum, or still the last one's. One k-point can split bonds that should be equal, by as much as 6% for a soft centre in a narrow gap, and so a splitting of that size doesn't show a real distortion. A guest's move off its site may be false too. Orbitals are Kohn–Sham ones at the supercell's one k-point, which misses the band edges, and count from that functional's own valence-band top with no correction for the cell's charge, so they aren't transition levels. The nearest atoms needn't all be bonded.", "host_band_edges_on_r²SCAN+rVV10's_structure_with_the_mean_potentials_aligned": {"r²SCAN+rVV10": {"valence_band_top_eV": 0.0, "conduction_band_bottom_eV": 0.74}, "HSE06": {"valence_band_top_eV": -0.17, "conduction_band_bottom_eV": 0.87}}, "host_static_permittivity_in_r²SCAN_principal_values": [13.6, 13.6, 13.6], "r²SCAN+rVV10": {"moments_and_shares": "within VASP's atomic spheres", "nearest_atoms_of_the_replaced_atom_Å": {"As": [2.62, 2.62, 2.62, 2.63]}, "by_charge": {"+1": {"nearest_atoms_Å": {"As": [2.59, 2.59, 2.59, 2.59]}, "guest_off_its_site_Å": 0.01, "largest_move_of_a_host_atom_Å": 0.05, "the_cell's_moment_μB": 0, "highest_filled_orbital": {"eV": -0.54, "percent_on_the_guest": 1}, "lowest_empty_orbital": {"eV": 1.48, "percent_on_the_guest": 69}}}}, "HSE06": {"moments_and_shares": "Hirshfeld's and Voronoi's, in our DFT code", "nearest_atoms_of_the_replaced_atom_Å": {"As": [2.62, 2.62, 2.62, 2.63]}, "by_charge": {"+1": {"no_atom_moved_in_this_functional": true, "nearest_atoms_Å": {"As": [2.59, 2.59, 2.59, 2.59]}, "guest_off_its_site_Å": 0.01, "largest_move_of_a_host_atom_Å": 0.05, "the_cell's_moment_μB": 0, "highest_filled_orbital": {"eV": -0.59, "percent_on_the_guest": 1}, "lowest_empty_orbital": {"eV": 1.9, "percent_on_the_guest": 46}}}}, "DD-RSH-CAM": {"moments_and_shares": "Hirshfeld's and Voronoi's, in our DFT code", "nearest_atoms_of_the_replaced_atom_Å": {"As": [2.62, 2.62, 2.62, 2.63]}, "by_charge": {"+1": {"no_atom_moved_in_this_functional": true, "nearest_atoms_Å": {"As": [2.59, 2.59, 2.59, 2.59]}, "guest_off_its_site_Å": 0.01, "largest_move_of_a_host_atom_Å": 0.05, "the_cell's_moment_μB": 0, "highest_filled_orbital": {"eV": -0.58, "percent_on_the_guest": 1}, "lowest_empty_orbital": {"eV": 1.94, "percent_on_the_guest": 46}}}}}, "structure": {"host": {"relaxed_in": "r²SCAN+rVV10", "relaxed_by": "our DFT code", "cell": {"a": 5.973}, "sites": [["In", "3c", 0, 0.5, 0.5], ["Al", "1a", 0, 0, 0], ["As", "4e", 0.2392, 0.2392, 0.2392]], "starting_structure": "an ordered model of a disordered alloy, made by putting other elements into a structure from the Materials Project or the Crystallography Open Database and relaxing it with the learned potential PET-OMat"}, "defect_in_r²SCAN+rVV10": {"supercell_vectors_Å": [[-5.973, -5.973, 5.973], [-5.973, 5.973, 5.973], [-5.973, 0.0, -11.945]], "the_16_nearest_atoms_from_the_guest_by_charge_Å": {"+1": [["As", -1.4, -1.55, 1.53], ["As", 1.4, -1.55, -1.54], ["As", 1.4, 1.54, 1.54], ["As", -1.4, 1.53, -1.56], ["In", -3.0, 2.98, 0.01], ["In", 3.01, 2.98, -0.02], ["In", 3.0, -0.03, 2.99], ["In", -2.98, -3.01, -0.03], ["In", -3.0, 0.01, 3.0], ["Al", 0.02, -3.0, 3.0], ["In", 2.99, -3.01, 0.02], ["Al", -0.01, 3.0, 3.0], ["In", 3.0, 0.01, -3.01], ["Al", -0.02, -3.0, -3.01], ["In", -3.0, -0.03, -3.01], ["Al", 0.02, 3.0, -3.01]]}}}, "notes": {"on all the methods": ["Charges from +1 to −3 were calculated, in a supercell of 48 atoms whose images lie 10.3 Å apart. There, at one mean-value k-point, away from Γ, VASP relaxed 33 defect structures with PBEsol, and then, with r²SCAN+rVV10, the best at each charge that the defect held. A relaxation stops, often at its first step in the second functional, once it is predicted to gain under 4 meV more in the first or 8 meV in the second (16 after its first step), and that gain is counted. One that runs out of steps may have up to 50 meV left. The size correction (after Kumagai and Oba) uses a static permittivity of 13.6. Of the structures in PBEsol, 8 began from random distortions, at charges of +1 and 0. Where PBEsol left other forms near the best there, the lowest few were relaxed in r²SCAN+rVV10 too. Last, two in PBEsol began from the best structure of a nearby charge. That stage found no clearly lower state that is counted.", "At a charge of +1, it has 4 As at 2.59 Å, where In had 4 As at 2.63 Å.", "Only the nearest neighbours are listed, so longer bonds may be left out.", "Every value leaves out spin–orbit coupling, which in r²SCAN+rVV10 narrows the host's gap by 0.10 eV (14%). It is strong in the 5d shell of Hf, so any level or spin that involves that shell is less sure.", "The host was relaxed with its symmetry kept. On a coarser k-mesh that both codes took, VASP's gap with the supercell's PAW files differs from our DFT code's in HSE06 by −0.013 eV (−1.3%), and in DD-RSH-CAM by −0.074 eV (−6.4%). The conduction-band bottom is set by our DFT code's gap, so depths below it from VASP's cells would change by as much against VASP's own.", "DD-RSH-CAM's share of exact exchange comes from the electronic permittivity in r²SCAN, and wasn't made self-consistent. Fitted to the screening in the random-phase approximation on r²SCAN's bands, its inverse range is 1.17 Å⁻¹.", "The search can still miss a lower structure. In 91 settled defects of a random sample, twelve further random starting structures at each charge that they held lowered the least energy at some Fermi level by over 0.1 eV in 11, in r²SCAN's first supercell. The median of those falls was 0.4 eV (17% of the gap), and the largest 1.9 eV. Counting unstable charges too, 27 of 424 states fell by over 0.1 eV. This record's values include no such further random structures.", "To scale any error here, 0.1 eV is 9.6% of this crystal's gap in HSE06. The tests and other runs of ours that the methods' notes cite mostly used earlier builds of the programs."], "on r²SCAN+rVV10": ["Aligned by the mean electrostatic potential, HSE06's valence-band top lies 0.17 eV below r²SCAN+rVV10's, and its conduction-band bottom 0.13 eV above r²SCAN+rVV10's, whose gap is 0.74 eV with the supercell's settings. Unless it is said below, a deep level stays put while those edges move, so its depth changes by that edge's shift.", "With r²SCAN+rVV10, VASP also relaxed the states that are stable or nearly so in a larger supercell, of 96 atoms whose images lie 14.6 Å apart, and corrected them likewise. That changed their energies by −0.07 eV at +1. In that cell they and the perfect crystal were last relaxed with four k-points in place of one, which by itself changed their energies by up to 0.04 eV. The results include those changes, while the structures are the first cell's. Any other charge takes the change of the nearest one that was repeated. Counting from the valence-band top, the first cell alone gave (+1/0) shallow, under 0.01 eV from the conduction-band bottom by a hydrogen-like model.", "The level (+1/0) is shallow: no deeper state of its electron was found by a search that began in PBEsol, and a hydrogen-like model with a calculated band mass of 0.076 free-electron masses binds it by under 0.01 eV.", "These energies put the crystal 8 meV per atom above its competing phases of other formulas, which is within the functional's error, so it is taken as level with them, which narrows the chemical potentials' range or fixes them.", "Where Hf has a partly filled d or f shell, its levels are less sure, since r²SCAN misplaces such a shell.", "With the Fermi level at the valence-band top, the formation energy is 4.36 eV at a charge of −1, 6.30 eV at −2 and 8.97 eV at −3. By these runs those charges are never stable, and in a larger cell the defect may not keep them.", "The chemical potentials rest on energies at 0 K in r²SCAN+rVV10, by our DFT code, of the elements, the host and any competing phases, each relaxed within its symmetry and searched for lower magnetic states in small cells. Those phases were picked from lists of known and predicted crystals by earlier calculations and learned potentials' estimates, so one may have been missed. Unmeasured cells that seem to be only the host with a little of the guest weren't counted.", "The formation energy depends only on the difference between the two chemical potentials, and other pairs may give the same."], "on HSE06": ["Our DFT code then relaxed the perfect cell and five of the defect's structures in HSE06, on the same lattice but without dispersion forces. The perfect cell's atoms hardly moved. The valence-band top and the gap of 1.04 eV are HSE06's by our DFT code for the crystal's own cell, whose atoms were relaxed likewise, but on a k-mesh and with its symmetry kept. That hardly changed the gap.", "At each structure's end our DFT code searched for a lower electronic state, with the net spin free. The atoms were held in that search, so it can miss a state that is lower only once they have moved. For the states that count it found none more than 0.03 eV lower.", "With r²SCAN+rVV10, VASP also relaxed the states that are stable or nearly so in a larger supercell, of 96 atoms whose images lie 14.6 Å apart, and corrected them likewise. That changed their energies by −0.07 eV at +1. In that cell they and the perfect crystal were last relaxed with four k-points in place of one, which by itself changed their energies by up to 0.04 eV. HSE06 wasn't run in that cell, and its energies at those charges are given the same changes. Any other charge takes the change of the nearest one that was repeated.", "As the Fermi level rises through the gap, the defect's charge goes from +1 to 0. (+1/0) is shallow: no deeper state of its electron was found, and a hydrogen-like model with a calculated band mass of 0.076 free-electron masses binds it by under 0.01 eV. No negative state was found to be stable in the gap.", "Counting from the valence-band top, the study from r²SCAN+rVV10's energies, in the same gap, has (+1/0) shallow, under 0.01 eV from the conduction-band bottom by a hydrogen-like model.", "The defect's own relaxation in HSE06 gained 0.00 eV at +1, 0.00 eV at 0, 0.02 eV at −1, 0.02 eV at −2 and 0.04 eV at −3.", "Where Hf has a partly filled d or f shell, its levels are less sure, since its starting structures and spins come from semilocal functionals, and a hybrid too can misplace such a shell.", "A shallow level's depth isn't the hybrid's own, since the model takes the mass and permittivity that the study in r²SCAN used."], "on DD-RSH-CAM": ["Our DFT code then relaxed the perfect cell and five of the defect's structures in DD-RSH-CAM, on the same lattice but without dispersion forces. The perfect cell's atoms hardly moved. The valence-band top and the gap of 1.15 eV are DD-RSH-CAM's by our DFT code for the crystal's own cell, whose atoms were relaxed likewise, but on a k-mesh and with its symmetry kept. That hardly changed the gap. DD-RSH-CAM's share of exact exchange falls from 100% at short range to 9% at long range, which is the inverse of the crystal's electronic permittivity, and is half way between at 0.4 Å.", "At each structure's end our DFT code searched for a lower electronic state, with the net spin free. The atoms were held in that search, so it can miss a state that is lower only once they have moved. For the states that count it found none more than 0.03 eV lower.", "With r²SCAN+rVV10, VASP also relaxed the states that are stable or nearly so in a larger supercell, of 96 atoms whose images lie 14.6 Å apart, and corrected them likewise. That changed their energies by −0.07 eV at +1. In that cell they and the perfect crystal were last relaxed with four k-points in place of one, which by itself changed their energies by up to 0.04 eV. DD-RSH-CAM wasn't run in that cell, and its energies at those charges are given the same changes. Any other charge takes the change of the nearest one that was repeated.", "As the Fermi level rises through the gap, the defect's charge goes from +1 to 0. (+1/0) is shallow: no deeper state of its electron was found, and a hydrogen-like model with a calculated band mass of 0.076 free-electron masses binds it by under 0.01 eV. No negative state was found to be stable in the gap.", "Counting from the valence-band top, the study from r²SCAN+rVV10's energies, in HSE06's gap of 1.0 eV, has (+1/0) shallow, under 0.01 eV from the conduction-band bottom by a hydrogen-like model.", "The defect's own relaxation in DD-RSH-CAM gained 0.00 eV at +1, 0.00 eV at 0, 0.01 eV at −1, 0.01 eV at −2 and 0.02 eV at −3.", "Where Hf has a partly filled d or f shell, its levels are less sure, since its starting structures and spins come from semilocal functionals, and a hybrid too can misplace such a shell.", "A shallow level's depth isn't the hybrid's own, since the model takes the mass and permittivity that the study in r²SCAN used."]}, "run_times": ["HSE06 single point, with a search for lower states, in our DFT code (48 atoms): 138 s on 8 vCPUs (AMD EPYC).", "HSE06 relaxation, with a search for lower states, in our DFT code, 6 runs (48 atoms): 60 to 1,308 s each on 8 vCPUs (AMD EPYC, Intel Xeon).", "HSE06 band edges of the host in our DFT code (8 atoms): 7 s on 16 vCPUs (AMD EPYC).", "HSE06 relaxation of the host's own cell in our DFT code (8 atoms): 22 s on 8 vCPUs (Intel Xeon).", "HSE06 band edges of the host in our DFT code (8 atoms): 18 s on 8 vCPUs (AMD EPYC).", "DD-RSH-CAM single point, with a search for lower states, in our DFT code (48 atoms): 179 s on 8 vCPUs (AMD EPYC).", "DD-RSH-CAM relaxation, with a search for lower states, in our DFT code, 6 runs (48 atoms): 82 to 2,380 s each on 8 vCPUs (AMD EPYC, Intel Xeon).", "DD-RSH-CAM band edges of the host in our DFT code (8 atoms): 8 s on 16 vCPUs (AMD EPYC).", "DD-RSH-CAM relaxation of the host's own cell in our DFT code (8 atoms): 57 s on 8 vCPUs (Intel Xeon).", "DD-RSH-CAM band edges of the host in our DFT code (8 atoms): 63 s on 8 vCPUs (Intel Xeon).", "HSE06 single point of a reference in our DFT code, 2 runs (1 to 2 atoms): 15 to 21 s each on 8 vCPUs (AMD EPYC).", "r²SCAN+rVV10 single point, with a search for lower states, in our DFT code, 2 runs (48 atoms): 31 to 73 s each on 8 vCPUs (AMD EPYC, Intel Xeon).", "r²SCAN+rVV10 single point of a reference in our DFT code, 2 runs (1 to 2 atoms): 3 to 6 s each on 8 vCPUs (AMD EPYC)."]}